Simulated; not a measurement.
{"formula": "Li2IrAgH6", "space_group": "P-3m1", "property": "band gap", "method": {"name": "HSE06, without phonons or spin–orbit coupling, but for the values that name the coupling", "program": "dft", "known_error": "In our tests on nine compounds of Pd, Pt or Ir without moments, none an oxide, fluoride or chloride, HSE06 missed the measured gap by 0.3 eV on average, either way."}, "notes": ["If this gap lies between the filled and the empty d levels of Ir, excitations within that shell can absorb light far below it.", "The change that spin–orbit coupling makes to the gap is from HSE06 made self-consistent with it."], "values": {"band_gap_eV": 3.05, "gap_type": "indirect", "valence_top_at": "A", "conduction_bottom_at": "L", "least_direct_gap_eV": 3.77, "least_direct_gap_at": "L", "band_gap_with_spin_orbit_eV": 2.85, "least_direct_gap_with_spin_orbit_eV": 3.79}, "structure": {"cell": {"a": 4.78, "c": 5.417}, "sites": [["Li", "2d", "1/3", "2/3", 0.0956], ["Ir", "1a", 0, 0, 0], ["Ag", "1b", 0, 0, 0.5], ["H", "6i", 0.1645, 0.8355, 0.8225]], "relaxed_in": "r²SCAN", "starting_structure": "a calculated one from the Alexandria database"}, "ground_state": {"method": "r²SCAN", "program": "dft", "energy_above_hull_meV_per_atom": 41, "band_gap_eV": 2.32, "band_gap_with_spin_orbit_eV": 2.14, "magnetic_order": "none"}, "run_times": {"this_property": ["HSE06 single point with band energies, 2 runs (10 atoms, bands at 2 k-points): 9 s (36 k-points) and 17 s (5×5×5 k-mesh) on 16 vCPUs (Intel Xeon).", "HSE06+SOC single point with band energies (10 atoms, 36 k-points, bands at 2 k-points): 39 s on 16 vCPUs (Intel Xeon).", "Together these used 17 vCPU-minutes."]}}